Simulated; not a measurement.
{"series": "A molecule breaks one of a surface atom's bonds (the etchant: HF; the proton's relay: none; the surface: Si₀.₅Ge₀.₅(100)-(2×1), with one F on each dimer atom; the site: 2; the atom's end groups at first: F; the kind of bond: one to the solid; the earlier steps' gas: F₂)", "what_changes": "the number of earlier steps on that atom, and where an atom has unlike bonds the one that breaks", "about": "These values are gathered from the members' own records, and the series may have further members that aren't given here. A pair of members is compared in the methods that have both. The methods disagree on it if two put it in opposite orders, each by more than any stated margin, and it's otherwise too close to tell if one is within that margin. Signs are counted likewise. A percentage is null where the mean size is within the margin. Agreement between methods doesn't show that they're right.", "quantities": [{"quantity": "the barrier from the lowest earlier minimum on the surface to the saddle, in eV", "methods_and_checks": [{"for": ["0, (*Ge)(*GeF)(*Si)SiF, bond to *Ge (a back bond)", "0, (*Ge)(*GeF)(*Si)SiF, bond to *Si (a back bond)"], "about": "Plane-wave PAW DFT on slabs in VASP 6.6.1, with no zero-point terms. A learned potential proposed the structures, r²SCAN+rVV10 converged them, and any other method is a single point on those. Where 17 saddles from the same search were set against experiments, mostly for small molecules on silicon and metals, r²SCAN+rVV10's energy from the gas was off by 0.38 eV on average (70% of their mean size), and too low in 16. Against seven measured activation energies of eliminations from silanes, halodisilanes and germanes in the gas, r²SCAN+rVV10 with zero-point terms was off by 0.18 eV on average (8%), and missed our mark on the changes between like reactions (0.28 eV off, or about 100% of their mean size). On those molecules ωB97M-V (7%) and CCSD(T) (5%) met our marks. The highest step of one atom's removal didn't predict the measured activation energies of eight whole etches of Si and SiO₂, and missed our mark. Three of those, all by halogens or their atoms, had a stage for which no path to a stable product was found, and the other five were off by 0.8 eV on average (about 80%). These checks, and any counts of repeated searches, are from calculations in our DFT code, another code. The quickest 26 of 28 steps that were searched afresh in both codes had the same sort of outcome, though in one a search found only a part of the path. Their r²SCAN+rVV10 barriers and other energies differed by a mean 0.018 eV (under 2%), and by at most 0.05 eV but for two reaction energies (0.13 and 0.28 eV), whose searches probably found different products. The other 2 weren't compared. RPBE has no dispersion term, so can put a state that dispersion binds, as it does a large adsorbed molecule, far too high. The methods' agreement is therefore also counted without it. A value “on a cluster” is a hybrid's on the slab, corrected to the named method on a cluster that is cut from it, and so isn't independent of that hybrid's."}, {"for": ["1, (*Ge)(*Si)SiF₂, bond to *Si (a back bond)"], "about": "Plane-wave PAW DFT on slabs in VASP 6.6.1, with no zero-point terms. A learned potential proposed the structures, r²SCAN+rVV10 converged them, and any other method is a single point on those. Where 17 saddles from the same search were set against experiments, mostly for small molecules on silicon and metals, r²SCAN+rVV10's energy from the gas was off by 0.38 eV on average (70% of their mean size), and too low in 16. Against seven measured activation energies of eliminations from silanes, halodisilanes and germanes in the gas, r²SCAN+rVV10 with zero-point terms was off by 0.18 eV on average (8%), and missed our mark on the changes between like reactions (0.28 eV off, or about 100% of their mean size). On those molecules ωB97M-V (7%) and CCSD(T) (5%) met our marks. The highest step of one atom's removal didn't predict the measured activation energies of eight whole etches of Si and SiO₂, and missed our mark. Three of those, all by halogens or their atoms, had a stage for which no path to a stable product was found, and the other five were off by 0.8 eV on average (about 80%). These checks, and any counts of repeated searches, are from calculations in our DFT code, another code. The quickest 26 of 28 steps that were searched afresh in both codes had the same sort of outcome, though in one a search found only a part of the path. Their r²SCAN+rVV10 barriers and other energies differed by a mean 0.018 eV (under 2%), and by at most 0.05 eV but for two reaction energies (0.13 and 0.28 eV), whose searches probably found different products. The other 2 weren't compared. RPBE has no dispersion term, so can put a state that dispersion binds, as it does a large adsorbed molecule, far too high. The methods' agreement is therefore also counted without it."}], "members": [{"member": "0, (*Ge)(*GeF)(*Si)SiF, bond to *Ge (a back bond)", "note": "Its own record lists a doubt.", "r²SCAN+rVV10": 1.54, "HSE06-D3(BJ)": 1.66, "rev-vdW-DF2": 1.48, "RPBE": 1.55, "ωB97M-V on a cluster": 1.68}, {"member": "0, (*Ge)(*GeF)(*Si)SiF, bond to *Si (a back bond)", "note": "Its own record lists a doubt.", "r²SCAN+rVV10": 1.65, "HSE06-D3(BJ)": 1.75, "rev-vdW-DF2": 1.6, "RPBE": 1.61, "ωB97M-V on a cluster": 1.8}, {"member": "1, (*Ge)(*Si)SiF₂, bond to *Si (a back bond)", "note": "Its own record lists a doubt. A proton is held on the way by the surface's own F, so the surface helps this path as a base or a relay would. The proton first takes the F off a neighbouring Ge, and the highest saddle is the splitting of that HF, which puts the F back. ", "r²SCAN+rVV10": 1.16, "HSE06-D3(BJ)": 1.31, "rev-vdW-DF2": 1.11, "RPBE": 1.07}], "agreement": {"margin": 0.03, "all methods but RPBE and ωB97M-V on a cluster": {"on_each_member's_sign": {"agree": 3, "disagree": 0}, "on_each_pair's_order": {"agree": 3, "disagree": 0}}, "all methods": {"on_each_member's_sign": {"agree": 3, "disagree": 0}, "on_each_pair's_order": {"agree": 3, "disagree": 0}}, "HSE06-D3(BJ) against r²SCAN+rVV10": {"on_each_member's_sign": {"agree": 3, "disagree": 0}, "on_each_pair's_order": {"agree": 3, "disagree": 0}, "mean_difference": 0.123, "mean_absolute_difference_as_percent_of_the_mean_size": 8.5, "mean_absolute_difference_in_changes_between_members_as_percent_of_their_mean_size": 10.2}, "rev-vdW-DF2 against r²SCAN+rVV10": {"on_each_member's_sign": {"agree": 3, "disagree": 0}, "on_each_pair's_order": {"agree": 3, "disagree": 0}, "mean_difference": -0.0533, "mean_absolute_difference_as_percent_of_the_mean_size": 3.7, "mean_absolute_difference_in_changes_between_members_as_percent_of_their_mean_size": 2.0}, "RPBE against r²SCAN+rVV10": {"on_each_member's_sign": {"agree": 3, "disagree": 0}, "on_each_pair's_order": {"agree": 3, "disagree": 0}, "mean_difference": -0.04, "mean_absolute_difference_as_percent_of_the_mean_size": 3.2, "mean_absolute_difference_in_changes_between_members_as_percent_of_their_mean_size": 20.4}, "ωB97M-V on a cluster against r²SCAN+rVV10": {"on_each_member's_sign": {"agree": 2, "disagree": 0}, "on_each_pair's_order": {"agree": 1, "disagree": 0}, "mean_difference": 0.145, "mean_absolute_difference_as_percent_of_the_mean_size": 9.1, "mean_absolute_difference_in_changes_between_members_as_percent_of_their_mean_size": 9.1}}}, {"quantity": "the largest rise on the whole way from the reactants to the products, any desorption included, in eV", "methods_and_checks": [{"for": ["0, (*Ge)(*GeF)(*Si)SiF, bond to *Ge (a back bond)", "0, (*Ge)(*GeF)(*Si)SiF, bond to *Si (a back bond)"], "about": "Plane-wave PAW DFT on slabs in VASP 6.6.1, with no zero-point terms. A learned potential proposed the structures, r²SCAN+rVV10 converged them, and any other method is a single point on those. Where 17 saddles from the same search were set against experiments, mostly for small molecules on silicon and metals, r²SCAN+rVV10's energy from the gas was off by 0.38 eV on average (70% of their mean size), and too low in 16. Against seven measured activation energies of eliminations from silanes, halodisilanes and germanes in the gas, r²SCAN+rVV10 with zero-point terms was off by 0.18 eV on average (8%), and missed our mark on the changes between like reactions (0.28 eV off, or about 100% of their mean size). On those molecules ωB97M-V (7%) and CCSD(T) (5%) met our marks. The highest step of one atom's removal didn't predict the measured activation energies of eight whole etches of Si and SiO₂, and missed our mark. Three of those, all by halogens or their atoms, had a stage for which no path to a stable product was found, and the other five were off by 0.8 eV on average (about 80%). These checks, and any counts of repeated searches, are from calculations in our DFT code, another code. The quickest 26 of 28 steps that were searched afresh in both codes had the same sort of outcome, though in one a search found only a part of the path. Their r²SCAN+rVV10 barriers and other energies differed by a mean 0.018 eV (under 2%), and by at most 0.05 eV but for two reaction energies (0.13 and 0.28 eV), whose searches probably found different products. The other 2 weren't compared. RPBE has no dispersion term, so can put a state that dispersion binds, as it does a large adsorbed molecule, far too high. The methods' agreement is therefore also counted without it. A value “on a cluster” is a hybrid's on the slab, corrected to the named method on a cluster that is cut from it, and so isn't independent of that hybrid's."}, {"for": ["1, (*Ge)(*Si)SiF₂, bond to *Si (a back bond)"], "about": "Plane-wave PAW DFT on slabs in VASP 6.6.1, with no zero-point terms. A learned potential proposed the structures, r²SCAN+rVV10 converged them, and any other method is a single point on those. Where 17 saddles from the same search were set against experiments, mostly for small molecules on silicon and metals, r²SCAN+rVV10's energy from the gas was off by 0.38 eV on average (70% of their mean size), and too low in 16. Against seven measured activation energies of eliminations from silanes, halodisilanes and germanes in the gas, r²SCAN+rVV10 with zero-point terms was off by 0.18 eV on average (8%), and missed our mark on the changes between like reactions (0.28 eV off, or about 100% of their mean size). On those molecules ωB97M-V (7%) and CCSD(T) (5%) met our marks. The highest step of one atom's removal didn't predict the measured activation energies of eight whole etches of Si and SiO₂, and missed our mark. Three of those, all by halogens or their atoms, had a stage for which no path to a stable product was found, and the other five were off by 0.8 eV on average (about 80%). These checks, and any counts of repeated searches, are from calculations in our DFT code, another code. The quickest 26 of 28 steps that were searched afresh in both codes had the same sort of outcome, though in one a search found only a part of the path. Their r²SCAN+rVV10 barriers and other energies differed by a mean 0.018 eV (under 2%), and by at most 0.05 eV but for two reaction energies (0.13 and 0.28 eV), whose searches probably found different products. The other 2 weren't compared. RPBE has no dispersion term, so can put a state that dispersion binds, as it does a large adsorbed molecule, far too high. The methods' agreement is therefore also counted without it."}], "members": [{"member": "0, (*Ge)(*GeF)(*Si)SiF, bond to *Ge (a back bond)", "note": "Its own record lists a doubt.", "r²SCAN+rVV10": 1.54, "HSE06-D3(BJ)": 1.66, "rev-vdW-DF2": 1.48, "RPBE": 1.55, "ωB97M-V on a cluster": 1.68}, {"member": "0, (*Ge)(*GeF)(*Si)SiF, bond to *Si (a back bond)", "note": "Its own record lists a doubt.", "r²SCAN+rVV10": 1.65, "HSE06-D3(BJ)": 1.75, "rev-vdW-DF2": 1.6, "RPBE": 1.61, "ωB97M-V on a cluster": 1.8}, {"member": "1, (*Ge)(*Si)SiF₂, bond to *Si (a back bond)", "note": "Its own record lists a doubt. A proton is held on the way by the surface's own F, so the surface helps this path as a base or a relay would. The proton first takes the F off a neighbouring Ge, and the highest saddle is the splitting of that HF, which puts the F back. ", "r²SCAN+rVV10": 1.16, "HSE06-D3(BJ)": 1.31, "rev-vdW-DF2": 1.11, "RPBE": 1.07}], "agreement": {"margin": 0.03, "all methods but RPBE and ωB97M-V on a cluster": {"on_each_member's_sign": {"agree": 3, "disagree": 0}, "on_each_pair's_order": {"agree": 3, "disagree": 0}}, "all methods": {"on_each_member's_sign": {"agree": 3, "disagree": 0}, "on_each_pair's_order": {"agree": 3, "disagree": 0}}, "HSE06-D3(BJ) against r²SCAN+rVV10": {"on_each_member's_sign": {"agree": 3, "disagree": 0}, "on_each_pair's_order": {"agree": 3, "disagree": 0}, "mean_difference": 0.123, "mean_absolute_difference_as_percent_of_the_mean_size": 8.5, "mean_absolute_difference_in_changes_between_members_as_percent_of_their_mean_size": 10.2}, "rev-vdW-DF2 against r²SCAN+rVV10": {"on_each_member's_sign": {"agree": 3, "disagree": 0}, "on_each_pair's_order": {"agree": 3, "disagree": 0}, "mean_difference": -0.0533, "mean_absolute_difference_as_percent_of_the_mean_size": 3.7, "mean_absolute_difference_in_changes_between_members_as_percent_of_their_mean_size": 2.0}, "RPBE against r²SCAN+rVV10": {"on_each_member's_sign": {"agree": 3, "disagree": 0}, "on_each_pair's_order": {"agree": 3, "disagree": 0}, "mean_difference": -0.04, "mean_absolute_difference_as_percent_of_the_mean_size": 3.2, "mean_absolute_difference_in_changes_between_members_as_percent_of_their_mean_size": 20.4}, "ωB97M-V on a cluster against r²SCAN+rVV10": {"on_each_member's_sign": {"agree": 2, "disagree": 0}, "on_each_pair's_order": {"agree": 1, "disagree": 0}, "mean_difference": 0.145, "mean_absolute_difference_as_percent_of_the_mean_size": 9.1, "mean_absolute_difference_in_changes_between_members_as_percent_of_their_mean_size": 9.1}}}, {"quantity": "the saddle's energy from the gas, in eV", "methods_and_checks": [{"for": ["0, (*Ge)(*GeF)(*Si)SiF, bond to *Ge (a back bond)", "0, (*Ge)(*GeF)(*Si)SiF, bond to *Si (a back bond)"], "about": "Plane-wave PAW DFT on slabs in VASP 6.6.1, with no zero-point terms. A learned potential proposed the structures, r²SCAN+rVV10 converged them, and any other method is a single point on those. Where 17 saddles from the same search were set against experiments, mostly for small molecules on silicon and metals, r²SCAN+rVV10's energy from the gas was off by 0.38 eV on average (70% of their mean size), and too low in 16. Against seven measured activation energies of eliminations from silanes, halodisilanes and germanes in the gas, r²SCAN+rVV10 with zero-point terms was off by 0.18 eV on average (8%), and missed our mark on the changes between like reactions (0.28 eV off, or about 100% of their mean size). On those molecules ωB97M-V (7%) and CCSD(T) (5%) met our marks. The highest step of one atom's removal didn't predict the measured activation energies of eight whole etches of Si and SiO₂, and missed our mark. Three of those, all by halogens or their atoms, had a stage for which no path to a stable product was found, and the other five were off by 0.8 eV on average (about 80%). These checks, and any counts of repeated searches, are from calculations in our DFT code, another code. The quickest 26 of 28 steps that were searched afresh in both codes had the same sort of outcome, though in one a search found only a part of the path. Their r²SCAN+rVV10 barriers and other energies differed by a mean 0.018 eV (under 2%), and by at most 0.05 eV but for two reaction energies (0.13 and 0.28 eV), whose searches probably found different products. The other 2 weren't compared. RPBE has no dispersion term, so can put a state that dispersion binds, as it does a large adsorbed molecule, far too high. The methods' agreement is therefore also counted without it. A value “on a cluster” is a hybrid's on the slab, corrected to the named method on a cluster that is cut from it, and so isn't independent of that hybrid's."}, {"for": ["1, (*Ge)(*Si)SiF₂, bond to *Si (a back bond)"], "about": "Plane-wave PAW DFT on slabs in VASP 6.6.1, with no zero-point terms. A learned potential proposed the structures, r²SCAN+rVV10 converged them, and any other method is a single point on those. Where 17 saddles from the same search were set against experiments, mostly for small molecules on silicon and metals, r²SCAN+rVV10's energy from the gas was off by 0.38 eV on average (70% of their mean size), and too low in 16. Against seven measured activation energies of eliminations from silanes, halodisilanes and germanes in the gas, r²SCAN+rVV10 with zero-point terms was off by 0.18 eV on average (8%), and missed our mark on the changes between like reactions (0.28 eV off, or about 100% of their mean size). On those molecules ωB97M-V (7%) and CCSD(T) (5%) met our marks. The highest step of one atom's removal didn't predict the measured activation energies of eight whole etches of Si and SiO₂, and missed our mark. Three of those, all by halogens or their atoms, had a stage for which no path to a stable product was found, and the other five were off by 0.8 eV on average (about 80%). These checks, and any counts of repeated searches, are from calculations in our DFT code, another code. The quickest 26 of 28 steps that were searched afresh in both codes had the same sort of outcome, though in one a search found only a part of the path. Their r²SCAN+rVV10 barriers and other energies differed by a mean 0.018 eV (under 2%), and by at most 0.05 eV but for two reaction energies (0.13 and 0.28 eV), whose searches probably found different products. The other 2 weren't compared. RPBE has no dispersion term, so can put a state that dispersion binds, as it does a large adsorbed molecule, far too high. The methods' agreement is therefore also counted without it."}], "members": [{"member": "0, (*Ge)(*GeF)(*Si)SiF, bond to *Ge (a back bond)", "note": "Its own record lists a doubt.", "r²SCAN+rVV10": 0.97, "HSE06-D3(BJ)": 1.2, "rev-vdW-DF2": 0.99, "RPBE": 1.41, "ωB97M-V on a cluster": 1.2}, {"member": "0, (*Ge)(*GeF)(*Si)SiF, bond to *Si (a back bond)", "note": "Its own record lists a doubt.", "r²SCAN+rVV10": 1.06, "HSE06-D3(BJ)": 1.28, "rev-vdW-DF2": 1.08, "RPBE": 1.49, "ωB97M-V on a cluster": 1.3}, {"member": "1, (*Ge)(*Si)SiF₂, bond to *Si (a back bond)", "note": "Its own record lists a doubt. A proton is held on the way by the surface's own F, so the surface helps this path as a base or a relay would. The proton first takes the F off a neighbouring Ge, and the highest saddle is the splitting of that HF, which puts the F back. ", "r²SCAN+rVV10": 0.63, "HSE06-D3(BJ)": 0.92, "rev-vdW-DF2": 0.68, "RPBE": 1.08}], "agreement": {"margin": 0.03, "all methods but RPBE and ωB97M-V on a cluster": {"on_each_member's_sign": {"agree": 3, "disagree": 0}, "on_each_pair's_order": {"agree": 3, "disagree": 0}}, "all methods": {"on_each_member's_sign": {"agree": 3, "disagree": 0}, "on_each_pair's_order": {"agree": 3, "disagree": 0}}, "HSE06-D3(BJ) against r²SCAN+rVV10": {"on_each_member's_sign": {"agree": 3, "disagree": 0}, "on_each_pair's_order": {"agree": 3, "disagree": 0}, "mean_difference": 0.247, "mean_absolute_difference_as_percent_of_the_mean_size": 27.8, "mean_absolute_difference_in_changes_between_members_as_percent_of_their_mean_size": 16.3}, "rev-vdW-DF2 against r²SCAN+rVV10": {"on_each_member's_sign": {"agree": 3, "disagree": 0}, "on_each_pair's_order": {"agree": 3, "disagree": 0}, "mean_difference": 0.03, "mean_absolute_difference_as_percent_of_the_mean_size": 3.4, "mean_absolute_difference_in_changes_between_members_as_percent_of_their_mean_size": 7.0}, "RPBE against r²SCAN+rVV10": {"on_each_member's_sign": {"agree": 3, "disagree": 0}, "on_each_pair's_order": {"agree": 3, "disagree": 0}, "mean_difference": 0.44, "mean_absolute_difference_as_percent_of_the_mean_size": 49.6, "mean_absolute_difference_in_changes_between_members_as_percent_of_their_mean_size": 4.7}, "ωB97M-V on a cluster against r²SCAN+rVV10": {"on_each_member's_sign": {"agree": 2, "disagree": 0}, "on_each_pair's_order": {"agree": 1, "disagree": 0}, "mean_difference": 0.235, "mean_absolute_difference_as_percent_of_the_mean_size": 23.2, "mean_absolute_difference_in_changes_between_members_as_percent_of_their_mean_size": 11.1}}}, {"quantity": "the adsorption energy, in eV", "methods_and_checks": [{"for": ["0, (*Ge)(*GeF)(*Si)SiF, bond to *Ge (a back bond)", "0, (*Ge)(*GeF)(*Si)SiF, bond to *Si (a back bond)"], "about": "Plane-wave PAW DFT on slabs in VASP 6.6.1, with no zero-point terms. A learned potential proposed the structures, r²SCAN+rVV10 converged them, and any other method is a single point on those. Where 17 saddles from the same search were set against experiments, mostly for small molecules on silicon and metals, r²SCAN+rVV10's energy from the gas was off by 0.38 eV on average (70% of their mean size), and too low in 16. Against seven measured activation energies of eliminations from silanes, halodisilanes and germanes in the gas, r²SCAN+rVV10 with zero-point terms was off by 0.18 eV on average (8%), and missed our mark on the changes between like reactions (0.28 eV off, or about 100% of their mean size). On those molecules ωB97M-V (7%) and CCSD(T) (5%) met our marks. The highest step of one atom's removal didn't predict the measured activation energies of eight whole etches of Si and SiO₂, and missed our mark. Three of those, all by halogens or their atoms, had a stage for which no path to a stable product was found, and the other five were off by 0.8 eV on average (about 80%). These checks, and any counts of repeated searches, are from calculations in our DFT code, another code. The quickest 26 of 28 steps that were searched afresh in both codes had the same sort of outcome, though in one a search found only a part of the path. Their r²SCAN+rVV10 barriers and other energies differed by a mean 0.018 eV (under 2%), and by at most 0.05 eV but for two reaction energies (0.13 and 0.28 eV), whose searches probably found different products. The other 2 weren't compared. RPBE has no dispersion term, so can put a state that dispersion binds, as it does a large adsorbed molecule, far too high. The methods' agreement is therefore also counted without it. A value “on a cluster” is a hybrid's on the slab, corrected to the named method on a cluster that is cut from it, and so isn't independent of that hybrid's."}, {"for": ["1, (*Ge)(*Si)SiF₂, bond to *Si (a back bond)"], "about": "Plane-wave PAW DFT on slabs in VASP 6.6.1, with no zero-point terms. A learned potential proposed the structures, r²SCAN+rVV10 converged them, and any other method is a single point on those. Where 17 saddles from the same search were set against experiments, mostly for small molecules on silicon and metals, r²SCAN+rVV10's energy from the gas was off by 0.38 eV on average (70% of their mean size), and too low in 16. Against seven measured activation energies of eliminations from silanes, halodisilanes and germanes in the gas, r²SCAN+rVV10 with zero-point terms was off by 0.18 eV on average (8%), and missed our mark on the changes between like reactions (0.28 eV off, or about 100% of their mean size). On those molecules ωB97M-V (7%) and CCSD(T) (5%) met our marks. The highest step of one atom's removal didn't predict the measured activation energies of eight whole etches of Si and SiO₂, and missed our mark. Three of those, all by halogens or their atoms, had a stage for which no path to a stable product was found, and the other five were off by 0.8 eV on average (about 80%). These checks, and any counts of repeated searches, are from calculations in our DFT code, another code. The quickest 26 of 28 steps that were searched afresh in both codes had the same sort of outcome, though in one a search found only a part of the path. Their r²SCAN+rVV10 barriers and other energies differed by a mean 0.018 eV (under 2%), and by at most 0.05 eV but for two reaction energies (0.13 and 0.28 eV), whose searches probably found different products. The other 2 weren't compared. RPBE has no dispersion term, so can put a state that dispersion binds, as it does a large adsorbed molecule, far too high. The methods' agreement is therefore also counted without it."}], "members": [{"member": "0, (*Ge)(*GeF)(*Si)SiF, bond to *Ge (a back bond)", "note": "Its own record lists a doubt.", "r²SCAN+rVV10": -0.57, "HSE06-D3(BJ)": -0.46, "rev-vdW-DF2": -0.49, "RPBE": -0.14, "ωB97M-V on a cluster": -0.48}, {"member": "0, (*Ge)(*GeF)(*Si)SiF, bond to *Si (a back bond)", "note": "Its own record lists a doubt.", "r²SCAN+rVV10": -0.6, "HSE06-D3(BJ)": -0.47, "rev-vdW-DF2": -0.52, "RPBE": -0.12, "ωB97M-V on a cluster": -0.5}, {"member": "1, (*Ge)(*Si)SiF₂, bond to *Si (a back bond)", "note": "Its own record lists a doubt.", "r²SCAN+rVV10": -0.53, "HSE06-D3(BJ)": -0.39, "rev-vdW-DF2": -0.43, "RPBE": 0.02}], "agreement": {"margin": 0.03, "all methods but RPBE and ωB97M-V on a cluster": {"on_each_member's_sign": {"agree": 3, "disagree": 0}, "on_each_pair's_order": {"agree": 2, "disagree": 0, "too_close_to_tell": 1}}, "all methods": {"on_each_member's_sign": {"agree": 2, "disagree": 0, "too_close_to_tell": 1}, "on_each_pair's_order": {"agree": 2, "disagree": 0, "too_close_to_tell": 1}}, "HSE06-D3(BJ) against r²SCAN+rVV10": {"on_each_member's_sign": {"agree": 3, "disagree": 0}, "on_each_pair's_order": {"agree": 2, "disagree": 0, "too_close_to_tell": 1}, "mean_difference": 0.127, "mean_absolute_difference_as_percent_of_the_mean_size": 22.4, "mean_absolute_difference_in_changes_between_members_as_percent_of_their_mean_size": 42.9}, "rev-vdW-DF2 against r²SCAN+rVV10": {"on_each_member's_sign": {"agree": 3, "disagree": 0}, "on_each_pair's_order": {"agree": 2, "disagree": 0, "too_close_to_tell": 1}, "mean_difference": 0.0867, "mean_absolute_difference_as_percent_of_the_mean_size": 15.3, "mean_absolute_difference_in_changes_between_members_as_percent_of_their_mean_size": 28.6}, "RPBE against r²SCAN+rVV10": {"on_each_member's_sign": {"agree": 2, "disagree": 0, "too_close_to_tell": 1}, "on_each_pair's_order": {"agree": 2, "disagree": 0, "too_close_to_tell": 1}, "mean_difference": 0.487, "mean_absolute_difference_as_percent_of_the_mean_size": 85.9, "mean_absolute_difference_in_changes_between_members_as_percent_of_their_mean_size": 171.4}, "ωB97M-V on a cluster against r²SCAN+rVV10": {"on_each_member's_sign": {"agree": 2, "disagree": 0}, "on_each_pair's_order": {"agree": 0, "disagree": 0, "too_close_to_tell": 1}, "mean_difference": 0.095, "mean_absolute_difference_as_percent_of_the_mean_size": 16.2, "mean_absolute_difference_in_changes_between_members_as_percent_of_their_mean_size": 33.3}}}, {"quantity": "the reaction energy, in eV", "methods_and_checks": [{"for": ["0, (*Ge)(*GeF)(*Si)SiF, bond to *Ge (a back bond)", "0, (*Ge)(*GeF)(*Si)SiF, bond to *Si (a back bond)"], "about": "Plane-wave PAW DFT on slabs in VASP 6.6.1, with no zero-point terms. A learned potential proposed the structures, r²SCAN+rVV10 converged them, and any other method is a single point on those. Where 17 saddles from the same search were set against experiments, mostly for small molecules on silicon and metals, r²SCAN+rVV10's energy from the gas was off by 0.38 eV on average (70% of their mean size), and too low in 16. Against seven measured activation energies of eliminations from silanes, halodisilanes and germanes in the gas, r²SCAN+rVV10 with zero-point terms was off by 0.18 eV on average (8%), and missed our mark on the changes between like reactions (0.28 eV off, or about 100% of their mean size). On those molecules ωB97M-V (7%) and CCSD(T) (5%) met our marks. The highest step of one atom's removal didn't predict the measured activation energies of eight whole etches of Si and SiO₂, and missed our mark. Three of those, all by halogens or their atoms, had a stage for which no path to a stable product was found, and the other five were off by 0.8 eV on average (about 80%). These checks, and any counts of repeated searches, are from calculations in our DFT code, another code. The quickest 26 of 28 steps that were searched afresh in both codes had the same sort of outcome, though in one a search found only a part of the path. Their r²SCAN+rVV10 barriers and other energies differed by a mean 0.018 eV (under 2%), and by at most 0.05 eV but for two reaction energies (0.13 and 0.28 eV), whose searches probably found different products. The other 2 weren't compared. RPBE has no dispersion term, so can put a state that dispersion binds, as it does a large adsorbed molecule, far too high. The methods' agreement is therefore also counted without it. A value “on a cluster” is a hybrid's on the slab, corrected to the named method on a cluster that is cut from it, and so isn't independent of that hybrid's."}, {"for": ["1, (*Ge)(*Si)SiF₂, bond to *Si (a back bond)"], "about": "Plane-wave PAW DFT on slabs in VASP 6.6.1, with no zero-point terms. A learned potential proposed the structures, r²SCAN+rVV10 converged them, and any other method is a single point on those. Where 17 saddles from the same search were set against experiments, mostly for small molecules on silicon and metals, r²SCAN+rVV10's energy from the gas was off by 0.38 eV on average (70% of their mean size), and too low in 16. Against seven measured activation energies of eliminations from silanes, halodisilanes and germanes in the gas, r²SCAN+rVV10 with zero-point terms was off by 0.18 eV on average (8%), and missed our mark on the changes between like reactions (0.28 eV off, or about 100% of their mean size). On those molecules ωB97M-V (7%) and CCSD(T) (5%) met our marks. The highest step of one atom's removal didn't predict the measured activation energies of eight whole etches of Si and SiO₂, and missed our mark. Three of those, all by halogens or their atoms, had a stage for which no path to a stable product was found, and the other five were off by 0.8 eV on average (about 80%). These checks, and any counts of repeated searches, are from calculations in our DFT code, another code. The quickest 26 of 28 steps that were searched afresh in both codes had the same sort of outcome, though in one a search found only a part of the path. Their r²SCAN+rVV10 barriers and other energies differed by a mean 0.018 eV (under 2%), and by at most 0.05 eV but for two reaction energies (0.13 and 0.28 eV), whose searches probably found different products. The other 2 weren't compared. RPBE has no dispersion term, so can put a state that dispersion binds, as it does a large adsorbed molecule, far too high. The methods' agreement is therefore also counted without it."}], "members": [{"member": "0, (*Ge)(*GeF)(*Si)SiF, bond to *Ge (a back bond)", "note": "Its own record lists a doubt.", "r²SCAN+rVV10": -0.67, "HSE06-D3(BJ)": -0.43, "rev-vdW-DF2": -0.48, "RPBE": -0.07, "ωB97M-V on a cluster": -0.61}, {"member": "0, (*Ge)(*GeF)(*Si)SiF, bond to *Si (a back bond)", "note": "Its own record lists a doubt.", "r²SCAN+rVV10": -0.93, "HSE06-D3(BJ)": -0.68, "rev-vdW-DF2": -0.78, "RPBE": -0.41, "ωB97M-V on a cluster": -0.91}, {"member": "1, (*Ge)(*Si)SiF₂, bond to *Si (a back bond)", "note": "Its own record lists a doubt.", "r²SCAN+rVV10": -1.31, "HSE06-D3(BJ)": -1.06, "rev-vdW-DF2": -1.1, "RPBE": -0.77}], "agreement": {"margin": 0.03, "all methods but RPBE and ωB97M-V on a cluster": {"on_each_member's_sign": {"agree": 3, "disagree": 0}, "on_each_pair's_order": {"agree": 3, "disagree": 0}}, "all methods": {"on_each_member's_sign": {"agree": 3, "disagree": 0}, "on_each_pair's_order": {"agree": 3, "disagree": 0}}, "HSE06-D3(BJ) against r²SCAN+rVV10": {"on_each_member's_sign": {"agree": 3, "disagree": 0}, "on_each_pair's_order": {"agree": 3, "disagree": 0}, "mean_difference": 0.247, "mean_absolute_difference_as_percent_of_the_mean_size": 25.4, "mean_absolute_difference_in_changes_between_members_as_percent_of_their_mean_size": 1.6}, "rev-vdW-DF2 against r²SCAN+rVV10": {"on_each_member's_sign": {"agree": 3, "disagree": 0}, "on_each_pair's_order": {"agree": 3, "disagree": 0}, "mean_difference": 0.183, "mean_absolute_difference_as_percent_of_the_mean_size": 18.9, "mean_absolute_difference_in_changes_between_members_as_percent_of_their_mean_size": 9.4}, "RPBE against r²SCAN+rVV10": {"on_each_member's_sign": {"agree": 3, "disagree": 0}, "on_each_pair's_order": {"agree": 3, "disagree": 0}, "mean_difference": 0.553, "mean_absolute_difference_as_percent_of_the_mean_size": 57.0, "mean_absolute_difference_in_changes_between_members_as_percent_of_their_mean_size": 12.5}, "ωB97M-V on a cluster against r²SCAN+rVV10": {"on_each_member's_sign": {"agree": 2, "disagree": 0}, "on_each_pair's_order": {"agree": 1, "disagree": 0}, "mean_difference": 0.04, "mean_absolute_difference_as_percent_of_the_mean_size": 5.0, "mean_absolute_difference_in_changes_between_members_as_percent_of_their_mean_size": 15.4}}}]}